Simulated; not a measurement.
{"material": "amorphous SiO₂/largely crystalline HfO₂ with an oxide layer of 50% Ge and 50% Y", "family": "dipole layers between amorphous silica and largely crystalline hafnia", "design": {"dopant": "Y", "codopant": "Ge", "share": 50}, "added_cations_1e14_per_cm2": {"Ge": 3.63, "Y": 3.63}, "method": "Learned potentials made this structure. NEP89 quenched the two films, and PET-MAD relaxed them, and then, with every mass set to 25 u, melted the middle of the stack at 5000 K, held it at 3200 K for 4.5 ps, cooled it to 1400 K in 9 ps and then to 100 K, and relaxed it. r²SCAN at 500 eV (PAW, Γ point, dipole correction) then relaxed it for up to 12 steps, towards 0.12 eV/Å. Atoms tagged 0 stayed where the potentials put them, and those tagged 2 moved as one body. The undoped stacks' and crystalline oxides' values were calculated beforehand in the DFT code, with the same PAW files. A threshold shift is the vacuum step of a blank, which is the same stack with a layer of HfO₂, less this stack's.", "check_against_measurements": "This method missed its check: for six elements, differences between mean shifts were 0.32 V off, where 0.25 was allowed and predicting no change gives 0.44. That supports a large change's direction, and not its size. The other quantities are unchecked. No measured shift was compared for Ge. Measured with Y alone, in other stacks: −0.14 V for 0.1 nm of its oxide, and −0.22 V for 0.7 nm (Zheng et al., IEEE Transactions on Electron Devices, 2022).", "limits": "There is no silicon channel, gate metal or fixed charge, and the layer was put at the interface by hand. The potentials have no explicit long-range electrostatics. PET-MAD's energies favour large dipoles more than r²SCAN's do, so it probably exaggerates differences between layers. The slab's free faces can set its gap. The melt's height is fixed by an assumed volume for each oxide, which the added thickness mostly repeats.", "note": "This is one small glass. Its step scatters from glass to glass by 0.6 to 1.2 V, depending on the layer, so only the mean of many is a prediction. A state's shares are as the DFT code divides it among the atoms, and another division would give other shares.", "zero_of_the_shifts": "The blank only adds HfO₂ to HfO₂, which should shift nothing, yet its vacuum step lies 0.26 ± 0.05 V from that of the stack with no layer, for an unknown cause. So the zero of these shifts is unsure by about that much, and those from the blank were mostly more negative than the measured ones. This layer's mean shift is negative from the blank and positive from the stack with no layer, so the calculation doesn't show which way it moves a threshold.", "threshold_shift_of_all_cells_V": {"mean": -0.162, "standard_error": 0.073, "cells": 127, "mean_from_the_stack_with_no_layer": 0.098}, "r2SCAN": {"vacuum_step_hafnia_less_silica_eV": -1.542, "slab_gap_eV": 4.32, "highest_filled_state_shares": {"Si": 0.01, "O": 0.94, "Hf": 0.03, "Y": 0.02, "Ge": 0.0}, "lowest_empty_state_shares": {"Si": 0.01, "O": 0.56, "Hf": 0.21, "Y": 0.04, "Ge": 0.18}, "threshold_shift_V": -0.074, "largest_force_left_eV_per_angstrom": 0.071, "dopants": {"Ge": {"effective_coordination_number": 4.28, "oxygen_bond_angstrom": 1.792, "share_of_its_oxygens_on_Si": 0.12, "share_of_its_oxygens_on_Hf": 0.71}, "Y": {"effective_coordination_number": 4.91, "oxygen_bond_angstrom": 2.234, "share_of_its_oxygens_on_Si": 0.11, "share_of_its_oxygens_on_Hf": 0.72}}, "Si_O_Si_bridges": 45, "oxygens_on_one_Si": 6, "O_O_bonds": 0}, "structure_from_the_learned_potentials": {"cell_angstrom": [10.5, 10.5, 29.0], "elements": "Si O Si O O O O O O Si O O O O Si Si O Si O Si O O O O Si O Si Si O O Si O O Si Si Si O O O Si O Si O O O Si Si Si Si O O O O O O O O O O O Si Si O O Si O O Si O O O O Hf O O O O O O O O O O O Hf Hf Hf O Hf O O O O O Hf Hf O O Hf O Hf O O O Hf O O O O Hf Hf O O Hf O O O O Hf Hf O O Hf Hf O O Hf O O Hf O O O Hf Hf O O O Hf O Hf O Hf O O O O O Y O O O O O Ge Y Ge O Ge O O Y O Ge O Y", "tags": "1110101011001010111000011000011000001001101011011110011011100010000111001111212221121112122211122121222212112221222121112112111221111221122122221111111111111111111111", "positions_angstrom": [[5.593, 8.531, 11.698], [10.112, 1.347, 10.252], [2.658, 8.77, 11.641], [9.895, 1.526, 6.207], [5.799, 3.165, 12.74], [2.95, 8.216, 5.485], [7.632, 7.876, 14.849], [3.954, 6.67, 8.909], [9.386, 3.649, 11.446], [1.771, 3.425, 12.0], [7.539, 0.433, 5.438], [5.524, 9.154, 5.41], [1.613, 7.518, 11.795], [8.316, 4.594, 7.85], [7.92, 10.256, 11.735], [4.426, 3.384, 8.733], [3.952, 1.318, 12.269], [7.29, 4.211, 9.053], [1.785, 2.736, 10.481], [0.412, 2.685, 6.75], [1.203, 8.597, 7.396], [1.874, 0.763, 8.374], [1.94, 2.366, 6.333], [7.567, 5.248, 10.306], [8.74, 5.138, 11.451], [10.326, 4.081, 6.185], [7.068, 9.426, 5.88], [8.041, 10.284, 8.479], [0.317, 2.795, 8.379], [5.479, 8.442, 10.082], [2.587, 0.939, 13.067], [9.375, 7.399, 7.43], [2.1, 6.208, 6.979], [9.219, 7.242, 5.813], [4.06, 9.236, 6.139], [2.875, 1.327, 7.184], [1.46, 2.097, 12.912], [3.12, 4.274, 8.404], [8.546, 5.795, 5.488], [8.841, 2.272, 10.792], [6.385, 9.85, 12.16], [1.636, 7.568, 6.206], [8.934, 9.504, 12.736], [5.764, 4.244, 8.379], [7.703, 2.799, 9.756], [4.52, 2.796, 11.846], [8.265, 1.59, 6.315], [4.172, 8.26, 9.149], [0.662, 6.927, 10.583], [4.712, 2.885, 10.25], [7.869, 10.053, 10.073], [0.289, 7.352, 5.28], [3.415, 0.221, 6.14], [9.844, 6.254, 11.162], [2.954, 8.913, 10.04], [9.588, 9.929, 8.144], [6.39, 7.232, 12.225], [4.095, 8.47, 12.354], [8.126, 1.359, 11.913], [7.849, 1.303, 7.894], [10.303, 8.498, 8.193], [2.657, 5.803, 8.454], [1.502, 5.964, 9.588], [7.112, 9.356, 7.512], [8.732, 4.411, 6.306], [4.313, 8.902, 7.69], [8.168, 8.371, 5.278], [0.967, 1.794, 9.427], [2.032, 10.056, 12.393], [0.097, 8.176, 9.734], [4.19, 2.051, 7.83], [7.878, 3.098, 5.814], [4.381, 9.958, 18.251], [4.149, 3.024, 19.445], [9.24, 5.44, 18.24], [7.701, 0.584, 20.014], [0.683, 4.152, 23.721], [4.192, 0.595, 20.038], [4.184, 4.153, 23.721], [0.684, 9.402, 23.721], [9.436, 1.743, 21.711], [3.178, 6.931, 15.42], [2.451, 0.415, 18.08], [7.684, 9.401, 23.72], [7.765, 9.856, 18.326], [1.71, 1.306, 16.21], [5.807, 7.188, 19.476], [4.186, 9.401, 23.721], [2.388, 6.958, 19.564], [5.935, 9.718, 21.901], [5.933, 1.745, 21.712], [9.436, 9.718, 21.9], [7.499, 5.787, 19.951], [3.762, 9.217, 16.394], [0.708, 4.501, 17.967], [2.434, 8.251, 23.292], [4.181, 6.961, 23.659], [10.402, 1.777, 15.621], [9.435, 3.002, 23.294], [6.369, 3.699, 18.212], [4.185, 5.586, 22.191], [7.687, 4.152, 23.722], [7.687, 6.96, 23.662], [4.186, 1.711, 23.668], [9.389, 7.144, 19.566], [2.434, 4.47, 21.903], [6.071, 8.755, 17.758], [0.664, 4.804, 16.051], [9.436, 4.466, 21.899], [5.935, 3.001, 23.294], [9.436, 8.25, 23.292], [0.76, 7.839, 14.936], [0.685, 6.96, 23.665], [4.186, 0.339, 22.195], [2.429, 6.997, 21.707], [4.204, 5.923, 20.083], [0.686, 1.711, 23.667], [0.618, 8.302, 19.953], [6.112, 3.732, 14.601], [0.624, 9.626, 18.481], [2.436, 1.749, 21.713], [0.628, 5.813, 19.964], [9.54, 1.89, 19.658], [2.435, 3.003, 23.296], [0.775, 0.558, 20.084], [9.409, 8.49, 17.959], [2.438, 1.931, 19.546], [5.936, 4.469, 21.903], [5.936, 6.994, 21.709], [5.981, 2.094, 19.622], [9.044, 2.926, 17.778], [0.672, 3.084, 19.591], [7.898, 3.13, 20.065], [7.686, 0.336, 22.194], [0.684, 5.588, 22.191], [5.988, 0.756, 18.119], [5.493, 6.252, 17.697], [7.685, 1.71, 23.663], [0.686, 0.338, 22.194], [7.623, 8.311, 19.73], [7.687, 5.585, 22.192], [9.438, 6.994, 21.709], [5.935, 8.251, 23.291], [2.436, 9.722, 21.904], [8.193, 0.182, 16.216], [2.412, 5.494, 18.162], [1.836, 8.026, 17.8], [3.346, 3.854, 12.234], [1.462, 5.79, 14.401], [1.029, 4.697, 12.586], [0.958, 9.89, 16.293], [4.612, 3.54, 15.73], [8.259, 5.416, 13.004], [9.595, 0.478, 18.251], [8.778, 1.888, 16.286], [5.323, 7.535, 15.989], [2.153, 8.321, 16.056], [6.087, 5.771, 14.624], [7.239, 6.688, 13.633], [2.818, 0.86, 14.662], [4.076, 8.381, 19.439], [4.261, 4.385, 17.702], [7.698, 2.861, 15.342], [7.886, 4.385, 18.789], [2.116, 2.854, 17.533], [9.449, 9.258, 14.838]]}, "structure_after_r2SCAN": {"cell_angstrom": [10.5, 10.5, 29.0], "elements": "Si O Si O O O O O O Si O O O O Si Si O Si O Si O O O O Si O Si Si O O Si O O Si Si Si O O O Si O Si O O O Si Si Si Si O O O O O O O O O O O Si Si O O Si O O Si O O O O Hf O O O O O O O O O O O Hf Hf Hf O Hf O O O O O Hf Hf O O Hf O Hf O O O Hf O O O O Hf Hf O O Hf O O O O Hf Hf O O Hf Hf O O Hf O O Hf O O O Hf Hf O O O Hf O Hf O Hf O O O O O Y O O O O O Ge Y Ge O Ge O O Y O Ge O Y", "tags": "1110101011001010111000011000011000001001101011011110011011100010000111001111212221121112122211122121222212112221222121112112111221111221122122221111111111111111111111", "positions_angstrom": [[5.567, 8.482, 11.669], [10.085, 1.301, 10.209], [2.629, 8.678, 11.596], [9.895, 1.526, 6.207], [5.787, 2.922, 12.655], [2.95, 8.216, 5.485], [7.429, 7.672, 14.756], [3.954, 6.67, 8.909], [9.374, 3.591, 11.393], [1.782, 3.306, 11.924], [7.539, 0.433, 5.438], [5.524, 9.154, 5.41], [1.624, 7.409, 11.742], [8.316, 4.594, 7.85], [7.882, 10.2, 11.7], [4.426, 3.384, 8.733], [3.876, 1.158, 12.159], [7.284, 4.185, 9.04], [1.822, 2.618, 10.433], [0.412, 2.685, 6.75], [1.203, 8.597, 7.396], [1.874, 0.763, 8.374], [1.94, 2.366, 6.333], [7.548, 5.212, 10.293], [8.738, 5.076, 11.404], [10.326, 4.081, 6.185], [7.068, 9.426, 5.88], [8.041, 10.284, 8.479], [0.317, 2.795, 8.379], [5.47, 8.454, 10.056], [2.517, 0.804, 12.975], [9.375, 7.399, 7.43], [2.1, 6.208, 6.979], [9.219, 7.242, 5.813], [4.06, 9.236, 6.139], [2.875, 1.327, 7.184], [1.427, 2.007, 12.864], [3.12, 4.274, 8.404], [8.546, 5.795, 5.488], [8.816, 2.216, 10.762], [6.354, 9.796, 12.152], [1.636, 7.568, 6.206], [8.889, 9.374, 12.634], [5.764, 4.244, 8.379], [7.669, 2.764, 9.743], [4.485, 2.631, 11.782], [8.265, 1.59, 6.315], [4.167, 8.255, 9.135], [0.638, 6.874, 10.547], [4.711, 2.817, 10.212], [7.83, 10.024, 10.051], [0.289, 7.352, 5.28], [3.415, 0.221, 6.14], [9.814, 6.22, 11.13], [2.935, 8.885, 10.01], [9.588, 9.929, 8.144], [6.336, 7.14, 12.121], [4.067, 8.419, 12.329], [8.123, 1.294, 11.889], [7.849, 1.303, 7.894], [10.303, 8.498, 8.193], [2.657, 5.803, 8.454], [1.468, 5.922, 9.544], [7.112, 9.356, 7.512], [8.732, 4.411, 6.306], [4.313, 8.902, 7.69], [8.168, 8.371, 5.278], [0.942, 1.744, 9.392], [1.928, 9.941, 12.313], [0.092, 8.154, 9.729], [4.19, 2.051, 7.83], [7.878, 3.098, 5.814], [4.053, 9.601, 17.976], [3.833, 2.646, 19.189], [8.894, 5.085, 17.948], [7.374, 0.198, 19.7], [0.345, 3.741, 23.413], [3.858, 0.208, 19.753], [3.846, 3.742, 23.413], [0.346, 8.99, 23.414], [9.098, 1.332, 21.404], [2.923, 6.596, 15.224], [2.141, 0.083, 17.803], [7.346, 8.989, 23.413], [7.442, 9.497, 18.018], [1.421, 1.012, 15.97], [5.489, 6.823, 19.185], [3.847, 8.99, 23.413], [2.07, 6.6, 19.267], [5.597, 9.307, 21.594], [5.594, 1.334, 21.404], [9.097, 9.307, 21.593], [7.158, 5.392, 19.664], [3.484, 8.909, 16.103], [0.361, 4.129, 17.739], [2.095, 7.84, 22.984], [3.843, 6.55, 23.351], [10.086, 1.357, 15.338], [9.097, 2.59, 22.986], [6.05, 3.323, 17.907], [3.847, 5.175, 21.883], [7.348, 3.741, 23.414], [7.349, 6.548, 23.354], [3.848, 1.3, 23.36], [9.06, 6.777, 19.257], [2.096, 4.059, 21.595], [5.743, 8.404, 17.511], [0.298, 4.375, 15.826], [9.097, 4.054, 21.591], [5.597, 2.59, 22.987], [9.097, 7.839, 22.985], [0.499, 7.51, 14.743], [0.346, 6.548, 23.358], [3.848, -0.072, 21.888], [2.09, 6.586, 21.4], [3.876, 5.523, 19.757], [0.347, 1.299, 23.359], [0.28, 7.918, 19.656], [5.874, 3.518, 14.508], [0.311, 9.267, 18.2], [2.098, 1.337, 21.406], [0.292, 5.427, 19.659], [9.221, 1.515, 19.375], [2.096, 2.592, 22.988], [0.456, 0.167, 19.791], [9.103, 8.142, 17.644], [2.122, 1.564, 19.279], [5.598, 4.058, 21.596], [5.597, 6.583, 21.402], [5.659, 1.724, 19.327], [8.772, 2.577, 17.536], [0.349, 2.704, 19.356], [7.57, 2.751, 19.782], [7.348, -0.075, 21.886], [0.346, 5.177, 21.884], [5.637, 0.407, 17.822], [5.209, 5.899, 17.413], [7.346, 1.298, 23.356], [0.348, -0.073, 21.887], [7.318, 7.926, 19.425], [7.349, 5.174, 21.884], [9.1, 6.583, 21.402], [5.596, 7.84, 22.984], [2.098, 9.311, 21.596], [7.83, -0.119, 15.992], [2.055, 5.169, 17.856], [1.577, 7.718, 17.542], [3.348, 3.702, 12.226], [1.2, 5.471, 14.307], [1.015, 4.599, 12.38], [0.709, 9.576, 16.03], [4.274, 3.33, 15.493], [8.263, 5.336, 12.955], [9.297, 0.125, 17.954], [8.493, 1.549, 16.047], [5.04, 7.222, 15.732], [1.902, 8.011, 15.803], [5.912, 5.539, 14.404], [7.112, 6.499, 13.523], [2.716, 0.65, 14.566], [3.757, 8.004, 19.165], [3.919, 4.077, 17.497], [7.44, 2.599, 15.184], [7.558, 4.009, 18.5], [1.794, 2.521, 17.308], [9.255, 9.013, 14.715]]}, "run_times": ["melt and quench of 2 cells with the learned potential PET-MAD, 64 runs (166 atoms): 2,985 to 5,822 s each on 4 vCPUs (AMD EPYC, Intel Xeon).", "r²SCAN relaxation, 128 runs (166 atoms): 103 to 894 s each on 16 vCPUs (AMD EPYC, Intel Xeon).", "HSE06 single point, 4 runs (166 atoms): 470 to 863 s each on 16 vCPUs (AMD EPYC, Intel Xeon)."]}